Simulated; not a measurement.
{"material": "amorphous SiO₂/largely crystalline HfO₂ with an oxide layer of P, at 10.9×10¹⁴ cations/cm²", "family": "thinner and thicker dipole layers between amorphous silica and largely crystalline hafnia", "design": {"dopant": "P", "codopant": null, "share": 50, "cations": 12}, "added_cations_1e14_per_cm2": {"P": 10.88}, "method": "Learned potentials made this structure. NEP89 quenched the two films, and PET-MAD relaxed them, and then, with every mass set to 25 u, melted the middle of the stack at 5000 K, held it at 3200 K for 4.5 ps, cooled it to 1400 K in 9 ps and then to 100 K, and relaxed it. r²SCAN at 500 eV (PAW, Γ point, dipole correction) then relaxed it for up to 12 steps, towards 0.12 eV/Å. Atoms tagged 0 stayed where the potentials put them, and those tagged 2 moved as one body. The undoped stacks' and crystalline oxides' values were calculated beforehand in the DFT code, with the same PAW files. A threshold shift is the vacuum step of a blank, which is the same stack with a layer of HfO₂, less this stack's. In trials with P alone, at eight cations a cell, no chain of bonds joined the silica to the hafnia in 3 of 16 cells. The shift of such a cell is that of two separate faces with the oxide between them, and not of a bonded gate stack. The blank's layer has as many cations as this one. What HSE06 adds to the blank is taken from a blank with eight. No cell was tested for whether bonds still join the silica to the hafnia.", "check_against_measurements": "At this dose the method failed its check. With La, Al and Y, mean shifts from the blank were 0.37 V off, where predicting no shift gives 0.29, though the three came out in the measured order. From the stack with no layer, which wasn't the check's zero, they were 0.20 V off. The measured values were interpolated or scaled from other doses, and the other elements and quantities are unchecked at this one. No measured shift was compared for P.", "limits": "There is no silicon channel, gate metal or fixed charge, and the layer was put at the interface by hand. The potentials have no explicit long-range electrostatics. PET-MAD's energies favour large dipoles more than r²SCAN's do, so it probably exaggerates differences between layers. The slab's free faces can set its gap. The melt's height is fixed by an assumed volume for each oxide, which the added thickness mostly repeats.", "note": "This is one small glass. Its step scatters from glass to glass by 0.6 to 1.2 V, depending on the layer, so only the mean of many is a prediction. A state's shares are as the DFT code divides it among the atoms, and another division would give other shares.", "zero_of_the_shifts": "The blank only adds HfO₂ to HfO₂, which should shift nothing, yet its vacuum step lies 0.41 ± 0.05 V from that of the stack with no layer, for an unknown cause. So the zero of these shifts is unsure by about that much, and those from the blank were mostly more negative than the measured ones.", "threshold_shift_of_all_cells_V": {"mean": -1.039, "standard_error": 0.156, "cells": 119, "mean_from_the_stack_with_no_layer": -0.634}, "r2SCAN": {"vacuum_step_hafnia_less_silica_eV": -1.514, "slab_gap_eV": 3.931, "highest_filled_state_shares": {"Si": 0.0, "O": 0.94, "Hf": 0.01, "P": 0.05}, "lowest_empty_state_shares": {"Si": 0.0, "O": 0.39, "Hf": 0.61, "P": 0.0}, "threshold_shift_V": -0.561, "largest_force_left_eV_per_angstrom": 0.095, "dopants": {"P": {"effective_coordination_number": 3.85, "oxygen_bond_angstrom": 1.535, "share_of_its_oxygens_on_Si": 0.1, "share_of_its_oxygens_on_Hf": 0.54}}, "Si_O_Si_bridges": 46, "oxygens_on_one_Si": 4, "O_O_bonds": 0}, "structure_from_the_learned_potentials": {"cell_angstrom": [10.5, 10.5, 32.0], "elements": "Si Si Si O O Si O Si O O O O O Si O Si O Si O O O Si O O Si O O O O O Si Si Si O Si Si O Si O O O O Si O Si O O O O O Si Si O O O Si Si O O O Si O O Si O O O O O O O O Hf O O O Hf O O O O O O O O O O O Hf Hf O O O O Hf O Hf Hf Hf Hf Hf O O O O Hf O Hf O Hf Hf O O O O Hf O O Hf O Hf Hf Hf O O Hf Hf O Hf Hf O O O O Hf O O O O O O O O O O O O P O O O P P O O P O P O O O O O O O P O O O O O O P P O O O O P O O P O O P P", "tags": "100000100111101010100010000011111100110000011010001111111110111101101000122212212212222111111221112121211212122211211122211221112212212111221221111111111111111111111111111111111111111111", "positions_angstrom": [[4.343, 6.152, 11.706], [4.351, 6.326, 8.71], [2.448, 8.462, 7.862], [2.838, 4.144, 6.022], [7.627, 9.33, 5.164], [5.653, 1.527, 7.611], [5.345, 0.526, 8.823], [7.677, 0.293, 5.858], [6.146, 0.677, 6.292], [0.663, 4.54, 12.444], [7.379, 7.408, 12.313], [3.792, 6.269, 10.199], [4.249, 7.619, 12.32], [7.079, 5.138, 5.964], [7.729, 9.75, 11.361], [1.261, 4.443, 6.271], [2.107, 3.913, 10.042], [0.442, 7.311, 6.212], [3.954, 9.608, 10.681], [1.574, 8.473, 6.478], [0.241, 3.421, 5.47], [9.214, 2.897, 5.786], [8.472, 4.929, 12.002], [8.537, 1.519, 5.127], [8.112, 7.9, 5.794], [5.745, 7.101, 8.552], [7.882, 7.853, 7.415], [10.353, 6.924, 7.663], [9.997, 3.846, 10.175], [1.07, 1.586, 10.918], [0.118, 7.539, 9.17], [9.086, 9.997, 10.515], [7.402, 6.034, 11.461], [0.508, 6.164, 9.951], [7.291, 6.694, 8.404], [4.309, 4.074, 6.7], [5.647, 9.717, 12.654], [7.085, 8.974, 12.623], [3.362, 9.729, 8.209], [4.557, 2.524, 7.012], [8.149, 4.062, 5.402], [8.451, 0.153, 7.276], [8.473, 1.536, 8.144], [9.519, 8.586, 9.783], [3.936, 0.101, 9.441], [7.405, 5.312, 7.556], [1.44, 8.452, 9.121], [3.285, 7.091, 7.776], [7.002, 2.208, 8.214], [9.685, 7.836, 5.36], [4.209, 9.199, 12.214], [9.765, 3.956, 11.801], [7.829, 6.39, 9.903], [3.306, 5.333, 12.607], [9.641, 2.439, 12.426], [0.191, 1.203, 12.212], [2.38, 2.486, 10.748], [8.961, 0.845, 9.58], [9.858, 0.849, 18.415], [4.376, 4.826, 8.134], [2.185, 4.247, 12.944], [5.851, 5.52, 11.593], [2.78, 2.88, 12.282], [0.75, 4.614, 9.47], [0.984, 4.418, 7.891], [3.348, 1.556, 9.871], [1.11, 0.926, 13.557], [9.368, 2.627, 7.384], [10.086, 10.29, 11.766], [7.318, 6.586, 5.229], [1.026, 5.926, 5.634], [5.529, 4.662, 5.774], [1.038, 10.085, 22.495], [3.946, 6.48, 25.05], [6.433, 1.234, 26.809], [3.946, 9.98, 25.052], [6.379, 3.066, 22.774], [6.476, 6.48, 24.852], [1.228, 6.476, 24.874], [7.031, 9.636, 21.994], [6.432, 4.732, 26.807], [3.634, 1.226, 26.87], [5.23, 1.334, 23.233], [8.873, 8.228, 26.873], [1.188, 4.727, 26.83], [6.433, 8.237, 26.802], [9.202, 2.973, 25.058], [7.927, 4.64, 15.187], [7.311, 6.206, 22.942], [5.091, 9.981, 22.448], [4.825, 8.038, 23.13], [3.894, 1.728, 19.353], [4.415, 5.284, 20.471], [6.475, 9.987, 24.848], [2.485, 6.477, 26.453], [6.254, 6.54, 21.356], [0.946, 6.395, 22.694], [5.907, 1.568, 19.523], [10.32, 1.225, 25.353], [10.166, 9.359, 19.022], [7.726, 9.978, 26.437], [0.548, 8.26, 23.211], [1.23, 9.978, 24.872], [2.544, 3.153, 21.128], [0.004, 4.735, 23.307], [2.484, 2.976, 26.453], [6.803, 2.078, 21.151], [10.317, 4.725, 25.355], [2.367, 7.142, 21.274], [7.726, 6.478, 26.44], [2.485, 9.977, 26.453], [9.202, 9.976, 25.056], [8.808, 8.754, 20.429], [5.032, 10.366, 20.486], [6.477, 2.976, 24.85], [1.189, 3.258, 22.522], [8.14, 4.945, 20.171], [5.664, 3.614, 19.185], [7.725, 2.974, 26.439], [3.633, 8.227, 26.869], [5.064, 4.73, 25.334], [3.446, 3.78, 19.421], [4.164, 6.216, 22.173], [1.23, 2.972, 24.871], [3.948, 2.979, 25.054], [6.258, 5.689, 19.372], [3.094, 10.343, 19.83], [2.546, 5.17, 22.844], [5.063, 8.231, 25.331], [5.065, 1.23, 25.333], [3.202, 8.313, 19.332], [1.189, 8.229, 26.83], [8.872, 4.724, 26.871], [8.508, 7.8, 22.724], [10.318, 8.228, 25.355], [5.283, 4.776, 23.172], [0.617, 1.427, 23.07], [9.446, 10.149, 22.317], [1.189, 1.229, 26.83], [8.875, 1.224, 26.872], [7.872, 4.368, 22.873], [9.203, 6.477, 25.061], [3.632, 4.729, 26.868], [3.039, 10.105, 22.004], [6.848, 0.016, 18.566], [2.354, 5.813, 19.115], [2.863, 10.495, 17.695], [0.498, 3.99, 17.842], [6.508, 7.93, 18.826], [0.973, 1.19, 16.548], [7.47, 9.033, 14.255], [8.444, 9.108, 21.869], [2.187, 7.203, 19.673], [8.965, 1.041, 15.976], [2.083, 4.236, 14.609], [9.922, 1.416, 16.997], [4.795, 6.157, 17.938], [4.329, 5.286, 16.801], [1.049, 6.595, 14.788], [0.74, 9.274, 17.234], [7.292, 5.363, 17.585], [1.085, 10.226, 20.379], [10.158, 4.878, 18.799], [0.954, 4.97, 16.727], [1.576, 3.239, 18.52], [2.502, 0.406, 14.086], [2.11, 9.897, 15.289], [10.195, 3.508, 20.956], [10.237, 5.994, 21.055], [3.783, 3.966, 17.256], [6.509, 9.215, 16.58], [3.158, 6.027, 16.024], [6.515, 8.31, 15.291], [1.758, 5.522, 15.446], [5.161, 8.036, 14.829], [2.959, 9.864, 13.024], [7.32, 7.024, 15.738], [8.608, 8.864, 17.834], [7.123, 5.458, 16.074], [0.779, 7.701, 19.369], [9.974, 3.034, 17.16], [7.115, 9.077, 18.057], [5.514, 5.183, 15.774], [3.445, 1.414, 14.534], [9.635, 4.784, 20.345], [1.717, 10.301, 16.745]]}, "structure_after_r2SCAN": {"cell_angstrom": [10.5, 10.5, 32.0], "elements": "Si Si Si O O Si O Si O O O O O Si O Si O Si O O O Si O O Si O O O O O Si Si Si O Si Si O Si O O O O Si O Si O O O O O Si Si O O O Si Si O O O Si O O Si O O O O O O O O Hf O O O Hf O O O O O O O O O O O Hf Hf O O O O Hf O Hf Hf Hf Hf Hf O O O O Hf O Hf O Hf Hf O O O O Hf O O Hf O Hf Hf Hf O O Hf Hf O Hf Hf O O O O Hf O O O O O O O O O O O O P O O O P P O O P O P O O O O O O O P O O O O O O P P O O O O P O O P O O P P", "tags": "100000100111101010100010000011111100110000011010001111111110111101101000122212212212222111111221112121211212122211211122211221112212212111221221111111111111111111111111111111111111111111", "positions_angstrom": [[4.362, 6.177, 11.702], [4.351, 6.326, 8.71], [2.448, 8.462, 7.862], [2.838, 4.144, 6.022], [7.627, 9.33, 5.164], [5.653, 1.527, 7.611], [5.366, 0.51, 8.812], [7.677, 0.293, 5.858], [6.146, 0.677, 6.292], [0.691, 4.528, 12.456], [7.426, 7.41, 12.292], [3.8, 6.3, 10.202], [4.256, 7.634, 12.342], [7.079, 5.138, 5.964], [7.752, 9.766, 11.343], [1.261, 4.443, 6.271], [2.124, 3.925, 10.023], [0.442, 7.311, 6.212], [4.036, 9.618, 10.68], [1.574, 8.473, 6.478], [0.241, 3.421, 5.47], [9.214, 2.897, 5.786], [8.489, 4.929, 12.001], [8.537, 1.519, 5.127], [8.112, 7.9, 5.794], [5.745, 7.101, 8.552], [7.882, 7.853, 7.415], [10.353, 6.924, 7.663], [10.015, 3.847, 10.183], [1.084, 1.6, 10.886], [0.124, 7.538, 9.17], [9.112, 10.009, 10.505], [7.427, 6.035, 11.447], [0.512, 6.166, 9.952], [7.291, 6.694, 8.404], [4.309, 4.074, 6.7], [5.702, 9.691, 12.699], [7.15, 8.974, 12.61], [3.362, 9.729, 8.209], [4.557, 2.524, 7.012], [8.149, 4.062, 5.402], [8.451, 0.153, 7.276], [8.473, 1.536, 8.144], [9.531, 8.596, 9.775], [3.958, 0.097, 9.432], [7.405, 5.312, 7.556], [1.448, 8.446, 9.124], [3.285, 7.091, 7.776], [7.002, 2.208, 8.214], [9.685, 7.836, 5.36], [4.262, 9.214, 12.218], [9.786, 3.96, 11.809], [7.85, 6.389, 9.893], [3.334, 5.335, 12.584], [9.662, 2.438, 12.422], [0.223, 1.217, 12.19], [2.399, 2.494, 10.714], [8.978, 0.856, 9.574], [10.118, 0.969, 18.547], [4.376, 4.826, 8.134], [2.225, 4.241, 12.924], [5.869, 5.547, 11.582], [2.813, 2.886, 12.238], [0.758, 4.62, 9.467], [0.984, 4.418, 7.891], [3.363, 1.55, 9.848], [1.168, 0.963, 13.522], [9.368, 2.627, 7.384], [10.116, 10.301, 11.756], [7.318, 6.586, 5.229], [1.026, 5.926, 5.634], [5.529, 4.662, 5.774], [1.376, 10.27, 22.473], [4.407, 6.668, 25.03], [6.894, 1.422, 26.789], [4.407, 10.167, 25.032], [6.818, 3.226, 22.734], [6.936, 6.668, 24.832], [1.689, 6.664, 24.853], [7.358, 9.872, 21.965], [6.893, 4.919, 26.786], [4.095, 1.414, 26.85], [5.628, 1.523, 23.222], [9.334, 8.416, 26.852], [1.649, 4.914, 26.809], [6.894, 8.424, 26.782], [9.664, 3.161, 25.038], [8.32, 4.603, 15.191], [7.711, 6.359, 22.899], [5.411, 10.179, 22.422], [5.228, 8.221, 23.087], [4.245, 1.86, 19.295], [4.793, 5.44, 20.431], [6.936, 10.175, 24.828], [2.946, 6.665, 26.433], [6.665, 6.678, 21.312], [1.364, 6.576, 22.675], [6.25, 1.666, 19.466], [10.781, 1.413, 25.332], [10.45, 9.456, 19.064], [8.187, 10.166, 26.417], [0.916, 8.437, 23.185], [1.691, 10.166, 24.852], [2.958, 3.287, 21.121], [0.455, 4.915, 23.294], [2.946, 3.163, 26.432], [7.129, 2.222, 21.093], [10.778, 4.912, 25.335], [2.766, 7.309, 21.228], [8.187, 6.666, 26.419], [2.946, 10.165, 26.433], [9.663, 10.164, 25.036], [9.108, 8.87, 20.468], [5.335, 10.51, 20.46], [6.938, 3.164, 24.83], [1.611, 3.423, 22.514], [8.504, 5.06, 20.142], [6.004, 3.728, 19.157], [8.186, 3.162, 26.418], [4.094, 8.415, 26.849], [5.525, 4.917, 25.313], [3.822, 3.918, 19.39], [4.585, 6.389, 22.123], [1.691, 3.159, 24.85], [4.409, 3.166, 25.034], [6.62, 5.798, 19.316], [3.392, 10.52, 19.796], [2.974, 5.349, 22.809], [5.524, 8.419, 25.311], [5.526, 1.417, 25.312], [3.527, 8.499, 19.254], [1.65, 8.416, 26.81], [9.333, 4.912, 26.85], [8.805, 8.047, 22.806], [10.78, 8.415, 25.335], [5.739, 4.962, 23.14], [0.984, 1.611, 23.082], [9.782, 10.349, 22.295], [1.65, 1.417, 26.81], [9.336, 1.412, 26.851], [8.303, 4.523, 22.841], [9.664, 6.665, 25.04], [4.093, 4.917, 26.848], [3.363, 10.307, 21.974], [7.082, 0.032, 18.517], [2.735, 5.974, 19.081], [2.935, 10.746, 17.697], [0.825, 4.134, 17.912], [6.814, 7.954, 18.813], [0.985, 1.298, 16.485], [7.637, 9.046, 14.207], [8.757, 9.308, 21.892], [2.55, 7.364, 19.629], [8.899, 1.342, 16.294], [2.189, 4.22, 14.587], [10.035, 1.603, 17.156], [5.121, 6.161, 17.842], [4.676, 5.255, 16.722], [1.365, 6.655, 14.801], [0.903, 9.38, 17.219], [7.658, 5.428, 17.543], [1.398, 10.343, 20.368], [10.582, 5.122, 18.853], [1.283, 5.039, 16.744], [1.908, 3.363, 18.563], [2.585, 0.502, 14.042], [2.244, 10.049, 15.294], [10.609, 3.719, 20.96], [10.514, 6.21, 21.116], [4.117, 3.953, 17.213], [6.794, 9.157, 16.553], [3.514, 5.942, 15.884], [6.774, 8.25, 15.267], [2.041, 5.538, 15.42], [5.417, 7.912, 14.858], [3.03, 9.923, 13.015], [7.662, 6.995, 15.626], [8.899, 8.93, 17.849], [7.486, 5.439, 16.031], [1.121, 7.829, 19.371], [10.204, 3.205, 17.363], [7.402, 9.107, 18.03], [5.89, 5.116, 15.728], [3.527, 1.531, 14.431], [9.998, 4.98, 20.367], [1.815, 10.464, 16.735]]}, "run_times": ["melt and quench of 2 cells with the learned potential PET-MAD, 64 runs (186 atoms): 3,452 to 8,199 s each on 4 vCPUs (AMD EPYC, Intel Xeon).", "r²SCAN relaxation, 126 runs (186 atoms): 158 to 898 s each on 16 vCPUs (AMD EPYC, Intel Xeon).", "HSE06 single point, 4 runs (186 atoms): 742 to 1,096 s each on 16 vCPUs (AMD EPYC)."]}